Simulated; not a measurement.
{"formula": "MgPd2Au3", "space_group": "P-1", "property": "plasma frequency and Fermi velocity", "method": {"name": "r²SCAN", "program": "The DFT code and BoltzTraP2 26.3.1", "known_error": "In our tests on 28 metals, its plasma frequencies missed the measured ones by 13% in the median and were mostly too high, most of all in the magnets Fe and FeSn, at 1.7 and 2.6 times the measured."}, "notes": ["BoltzTraP2 interpolated the bands from 12026 irreducible k-points. The sums over the Fermi surface are at 300 K, without spin–orbit coupling. The plasma frequency is Drude's, unscreened. All electrons are taken to have one mean free path λ, which isn't calculated. Correlations that make electrons heavier are left out."], "structure": {"cell": {"a": 4.951, "b": 6.439, "c": 6.988, "alpha": 112.14, "beta": 90.7, "gamma": 105.33}, "sites": [["Mg", "2i", 0.1294, 0.1216, 0.3583], ["Pd", "2i", 0.2096, 0.876, 0.9582], ["Pd", "2i", 0.4448, 0.1257, 0.7028], ["Au", "2i", 0.0354, 0.3653, 0.7835], ["Au", "2i", 0.2971, 0.636, 0.5447], ["Au", "2i", 0.3719, 0.3666, 0.1205]], "relaxed_in": "r²SCAN", "starting_structure": "a calculated one from the Alexandria database"}, "values": {"plasma_frequency_eV": 6.0, "rms_fermi_velocity_1e5_m_per_s": 8.64, "resistivity_times_mean_free_path_1e-16_ohm_m2": 12.3, "lowest_plasma_frequency_eV": 5.5, "highest_plasma_frequency_eV": 6.46, "resistivity_times_mean_free_path_along_best_axis_1e-16_ohm_m2": 11.0, "resistivity_times_mean_free_path_along_worst_axis_1e-16_ohm_m2": 14.3}, "ground_state": {"method": "r²SCAN", "program": "dft", "energy_above_hull_meV_per_atom": 55, "magnetic_order": "none"}, "notes_on_the_results": {"notes": ["The plasma frequency is 6.46 eV at 18° from [101], 6.00 at 14° from [110] and 5.50 at 13° from [1−1−1], with a root mean square of 6.00. On their own k-mesh, these sums have 0.30 states per eV and atom at the Fermi level.", "The resistivity times λ is 11.0 × 10⁻¹⁶ Ω m² at 28° from the normal to the bc plane, 11.9 at 12° from [11−1] and 14.3 at 9° from [011], with a harmonic mean of 12.3."]}, "run_times": {"this_property": ["r²SCAN single point with band energies, 26 runs (12 atoms, 240 k-points): from 20 s (bands at 320 k-points) to 2.4 min (bands at 926 k-points) on 16 vCPUs, summing to 22 min.", "BoltzTraP2, band interpolation and Boltzmann transport, 3 runs (12 atoms, 7 bands): from 9 s (194 irreducible k-points) to 16 s (1,483 irreducible k-points) on 4 vCPUs (Intel Xeon), summing to 35 s.", "BoltzTraP2, band interpolation and Boltzmann transport, 2 runs (12 atoms, 7 bands): 40 s (4,162 irreducible k-points) and 5.8 min (12,026 irreducible k-points) on 32 vCPUs.", "Together these used 9.5 vCPU-hours."]}}